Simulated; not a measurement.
{"formula": "RbAuNpTe3", "space_group": "Cmcm", "property": "relaxed structure and formation energy", "method": {"name": "r²SCAN+rVV10", "program": "dft", "known_error": "On compounds of Pa to Cm in our tests, with or without rVV10, it missed over 50 measured formation enthalpies by 0.07 to 0.08 eV per atom and 147 volumes by 2.2% on average."}, "notes": ["A learned potential took the relaxation's first steps, and DFT finished it. No distortion of lower symmetry was looked for, except any that an order of spins or orbitals brings, so the crystal may be unstable against one.", "The values with spin–orbit coupling rest on a further run, with no atom moved and the spins started along c. All the others leave it out. With Pa to Cm we haven't tested the coupling's effect on the formation energy against measurement, and it can differ much between functionals and between programs.", "The hull is built from a list of measured and predicted phases of these elements, in the same method. Most of those were relaxed by a learned potential and then loosely by DFT, which in a few left the potential's cell as it was.", "In our tests the cohesive energies of 22 transition metals missed by 0.4 eV per atom on average, and a compound carries its elements' errors in proportion.", "In our tests the cohesive energies of Th to Cm missed by up to 1 eV per atom.", "A label such as Te1 counts that element's sites, in the structure's order.", "The formation energy is relative to bcc Rb, fcc Au, α-Np and trigonal Te.", "Our list of phases has no other structure of this formula, so none was compared.", "A partly filled 5f shell has several states in r²SCAN, and a calculation can end in one that is up to 0.1 eV per atom above the lowest, with another gap and another ranking of the magnetic orders.", "The moments on neptunium are the spins alone, without the orbital moment, which opposes the spin and is usually as large or larger. The real moments on neptunium, and their order, may be quite different, or they may vanish.", "Neptunium has no stable isotope, so this crystal is radioactive.", "Its gap is called direct or indirect in the zone of the magnetic cell, which is twice as large as the crystal's primitive cell and folds its bands.", "With moments on an open 5f shell, the gap in r²SCAN+rVV10 was typically one to two thirds of HSE06's in our tests, both without spin–orbit coupling, which may narrow them.", "r²SCAN+rVV10 can choose the wrong magnetic order, or give one to a crystal that really has none."], "caution": "Some of these results are doubtful; see the notes after them.", "structure": {"cell": {"a": 4.402, "b": 15.901, "c": 11.378}, "sites": [["Rb", "4c", 0, 0.2467, 0.25], ["Au", "4c", 0, 0.5382, 0.25], ["Np", "4a", 0, 0, 0], ["Te", "4c", 0, 0.9305, 0.25], ["Te", "8f", 0, 0.3686, 0.5478]], "relaxed_in": "r²SCAN+rVV10", "before_relaxation": {"source": "a calculated one from the Open Quantum Materials Database", "space_group": "Cmcm", "cell": {"a": 4.456, "b": 16.332, "c": 11.436}, "sites": [["Rb", "4c", 0, 0.2451, 0.25], ["Au", "4c", 0, 0.5386, 0.25], ["Np", "4a", 0, 0, 0], ["Te", "4c", 0, 0.9315, 0.25], ["Te", "8f", 0, 0.3721, 0.5448]]}}, "values": {"formation_energy_eV_per_atom": -0.99, "energy_above_hull_meV_per_atom": 0, "cohesive_energy_eV_per_atom": 3.84, "band_gap_eV": 0.62, "gap_is_direct": false, "least_direct_gap_eV": 0.64, "density_g_per_cm3": 7.52, "volume_Å3_per_atom": 33.19, "magnetic_order": "antiferromagnetic", "kind_of_order_is_decided_in_this_method": false, "net_moment_μB_per_formula_unit": 0.0, "formation_energy_with_spin_orbit_eV_per_atom": -0.975, "band_gap_with_spin_orbit_eV": 0.59, "dimensions_of_bonding": 3, "is_polar": false, "nearest_neighbours_Å": {"Au–Te": 2.74, "Np–Te": 3.05, "Rb–Te": 3.66}, "neighbours": {"Rb": "8 Te (2 at 3.66, 4 at 3.67 and 2 at 3.90 Å)", "Au": "4 Te (2 at 2.74 and 2 at 2.79 Å) [AuTe₄ tetrahedron, angles 104 to 114°]", "Np": "6 Te (2 at 3.05 and 4 at 3.08 Å) [NpTe₆ octahedron, angles 85 to 95°]", "Te1": "2 Au at 2.79 Å, 2 Np at 3.05 Å and 2 Rb at 3.66 Å", "Te2": "1 Au at 2.74 Å, 2 Np at 3.08 Å and 3 Rb (2 at 3.67 and 1 at 3.90 Å)"}, "shortest_distances_of_other_pairs_Å": {"Au–Np": 3.65, "Rb–Au": 3.98}, "lowest_mixture_of_other_formulas": [{"formula": "NpTe3", "space_group": "Cmcm", "share_of_atoms": 0.333, "formation_energy_eV_per_atom": -0.961, "structure_is_from": "the Materials Project"}, {"formula": "RbNpTe2", "space_group": "R-3m", "share_of_atoms": 0.333, "formation_energy_eV_per_atom": -1.432, "structure_is_from": "Alexandria"}, {"formula": "RbAuTe", "space_group": "Pmma", "share_of_atoms": 0.25, "formation_energy_eV_per_atom": -0.741, "structure_is_from": "the Materials Project"}, {"formula": "Au", "share_of_atoms": 0.083}], "energy_above_that_mixture_meV_per_atom": -7}, "notes_on_the_results": {"notes": ["Through its 4 Te, Au shares edges with 4 Np, and corners with 2 Au (Au–Te–Au 104°). Through its 6 Te, Np shares edges with 4 Au and 2 Np, and corners with 2 Np (Np–Te–Np 138°). That count leaves out Rb.", "The relaxed crystal is itself among the listed phases, one built by analogy with a form of RbAuUTe₃.", "The magnetic order is undecided, since the states that were compared may fill their orbitals differently.", "An earlier run with moments ended about 34 meV per atom below the ground state that is given, in a state of the electrons that the final runs didn't find again. So the crystal's energy is probably too high by about that, and the differences between its magnetic orders are in doubt.", "Spin–orbit coupling changes the gap by at most a third, and on average narrows the direct gaps by under a third of the least one, so the bands are taken not to be inverted by it. Its band edges weren't searched for again with spin–orbit coupling, so its gap with that may be too wide."]}, "run_times": {"relaxation_and_ground_state": ["The learned potential PET-OMat, first guess at the structure, which DFT may not use (12 atoms): 11 s on 4 vCPUs (Intel Xeon).", "r²SCAN+rVV10 single point (12 atoms, 24 k-points, spin-polarised): 4.4 min on 4 vCPUs (Intel Xeon).", "r²SCAN+rVV10 single point, 17 runs (spin-polarised): from 24 s (12 atoms, 108 k-points, light settings) to 21 min (24 atoms, 60 k-points) on 16 vCPUs, summing to 76 min.", "r²SCAN+rVV10 relaxation, 4 runs (spin-polarised): from 2.0 min (12 atoms, 120 k-points, 5 steps) to 14 min (12 atoms, 81 k-points, 8 steps) on 16 vCPUs, summing to 28 min.", "r²SCAN+rVV10 relaxation (24 atoms, 24 k-points, spin-polarised, 6 steps): 12 min on 32 vCPUs (Intel Xeon).", "r²SCAN+rVV10 single point with band energies, 4 runs (24 atoms, spin-polarised): from 13 min (20 k-points, bands at 14 k-points) to 36 min (60 k-points, bands at 30 k-points) on 16 vCPUs (Intel Xeon), summing to 94 min.", "r²SCAN+rVV10+SOC single point with band energies (24 atoms, 20 k-points, bands at 14 k-points): 35 min on 16 vCPUs (Intel Xeon).", "Together these used 69 vCPU-hours."]}}